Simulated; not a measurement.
{"formula": "BaSrZn", "space_group": "I4mm", "property": "electric field gradients and quadrupole couplings", "method": {"name": "r²SCAN", "program": "dft", "known_error": "These runs use the DFT code's usual PAW data, as the ground state did."}, "notes": ["The gradients are for atoms at rest. Vzz is the tensor's principal value of largest size. A coupling is the size of eQVzz/h, for the isotope's tabulated quadrupole moment Q (Stone, IAEA, INDC(NDS)-0833, 2021).", "The gradients are those of the magnetic state, whose order, uneven filling of the orbitals or slight distortion can give a site a gradient or an asymmetry that the structure's symmetry forbids. Where it makes a site's atoms differ, the largest is given. An NQR line leaves out the hyperfine field of that order, which would split it."], "caution": "Some of these results are doubtful; see the notes after them.", "structure": {"cell": {"a": 4.053, "c": 14.875}, "sites": [["Ba", "2a", 0, 0, 0], ["Sr", "2a", 0, 0, 0.2548], ["Zn", "2a", 0, 0, 0.6352]], "relaxed_in": "r²SCAN", "starting_structure": "a calculated one from the Open Quantum Materials Database"}, "values": {"sites": {"Ba": {"Vzz_1e21_V_per_m2": -2.77, "asymmetry": 0.0, "isotope": "137Ba", "quadrupole_coupling_size_MHz": 15.8, "highest_NQR_line_MHz": 7.9}, "Sr": {"Vzz_1e21_V_per_m2": 1.76, "asymmetry": 0.0, "isotope": "87Sr", "quadrupole_coupling_size_MHz": 13.0, "highest_NQR_line_MHz": 2.17}, "Zn": {"Vzz_1e21_V_per_m2": 1.15, "asymmetry": 0.0, "Vzz_axis": "along c", "isotope": "67Zn", "quadrupole_coupling_size_MHz": 3.4, "highest_NQR_line_MHz": 1.02}}}, "ground_state": {"method": "r²SCAN", "program": "dft", "energy_above_hull_meV_per_atom": null, "magnetic_order": "ferromagnetic", "kind_of_order_is_decided_in_this_method": false}, "notes_on_the_results": {"notes": ["At Ba and Sr, a coarser mesh of k-points may change the gradient by up to a quarter, or by 0.04 × 10²¹ V/m² where it is small.", "The remaining notes are on the crystal's structure and ground state.", "The magnetic order is undecided, since no order with opposed spins was tried. DFT often gives a metal weak moments that the real one lacks, so this one's may not be real.", "We don't give the energy above the hull, which is in doubt."]}, "run_times": {"this_property": ["r²SCAN single point with electric field gradients (3 atoms, 8,000 k-points, spin-polarised): 8.5 min on 4 vCPUs (Intel Xeon).", "r²SCAN single point with electric field gradients on a coarser k-mesh as a check (3 atoms, 3,200 k-points, spin-polarised): 1.7 min on 4 vCPUs (Intel Xeon).", "Together these used 41 vCPU-minutes."]}}